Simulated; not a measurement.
{"formula": "Ba2RuO2Se2", "space_group": "C2/m", "property": "effective masses", "method": {"name": "r²SCAN without spin–orbit coupling or phonons, as the bare bands' conductivity masses, averaged over each edge's carriers at 300 K", "program": "Our DFT code and BoltzTraP2 26.3.1", "known_error": "We have no test on magnets, whose masses depend strongly on the functional."}, "notes": ["A carrier's mass is the harmonic mean over directions.", "The distance to the next band is the least at one k-point, among the states within 0.1 eV of the edge.", "The masses are averaged over magnetic domains.", "The moments are held in their order, which a real crystal may have lost at 300 K. Another order, even of nearly the same energy, can halve or double a heavy mass.", "The remaining notes are on the crystal's structure and ground state.", "r²SCAN can choose the wrong magnetic order, or give one to a crystal that really has none."], "caution": "The crystal's structure or ground state is in some doubt; see the notes after the results.", "values": {"electron_mass_mₑ": 1.2, "electron_masses_by_direction_mₑ": {"along b": 0.51, "at 13° from the normal to the ab plane": 3.4, "at 13° from a": 6.2}, "electron_density_of_states_mass_mₑ": 3.2, "effective_density_of_conduction_states_at_300_K_per_cm3": 1.5e+20, "distance_to_the_next_conduction_band_of_its_spin_eV": 0.26, "hole_mass_mₑ": 1.9, "hole_masses_by_direction_mₑ": {"along b": 0.73, "at 11° from c": 7.3, "at 11° from the normal to the bc plane": 19}, "hole_density_of_states_mass_mₑ": 5.5, "effective_density_of_valence_states_at_300_K_per_cm3": 3.2e+20, "distance_to_the_next_valence_band_of_its_spin_eV": 0.14}, "structure": {"cell": {"a": 12.358, "b": 4.033, "c": 7.229, "beta": 120.27}, "sites": [["Ba", "4i", 0.19, 0, 0.727], ["Ru", "2a", 0, 0, 0], ["O", "4i", 0.1737, 0, 0.0769], ["Se", "4i", 0.46, 0, 0.7372]], "relaxed_in": "r²SCAN", "starting_structure": "a calculated one from the Alexandria database"}, "ground_state": {"method": "r²SCAN", "program": "our DFT code", "energy_above_hull_meV_per_atom": 57, "magnetic_order": "antiferromagnetic"}, "repeats": [{"of": "a calculation of effective masses", "report": ["Carrier masses, on the structure that our DFT code relaxed, by BoltzTraP2 on VASP's bands in r²SCAN without spin–orbit coupling, whose gap is 1.09 eV. They are averaged over the carriers in all of a band edge's valleys at 300 K, with one relaxation time, and over magnetic domains.", "Electrons: 0.51 mₑ along b, 3.45 at 14° from the normal to the ab plane and 6.25 at 14° from a, with a harmonic mean of 1.25. Their density-of-states mass, with all bands and valleys, is 3.25 mₑ. At the edge's own wavevector, the next band of its spin lies 0.48 eV higher. Among the states within 0.1 eV of the edge, that vertical distance falls to about 0.26 eV.", "Holes: 0.73 mₑ along b, 7.36 at 11° from c and 19.4 at 11° from the normal to the bc plane, with a harmonic mean of 1.92. Their density-of-states mass, with all bands and valleys, is 5.46 mₑ. At the edge's own wavevector, the next band of its spin lies 0.31 eV lower. Among the states within 0.1 eV of the edge, that vertical distance falls to about 0.14 eV.", "The magnetic cell is twice as large as the crystal's primitive cell. That folds the bands, so the next band can be the same one, brought from another wavevector.", "Each run chooses its own uniform k-mesh, which here has 175 points, so part of any difference from another run may be the mesh's."], "run_times": {"this_calculation": ["BoltzTraP2, band interpolation and Boltzmann transport (14 atoms, 14 bands, 583 irreducible k-points): 15 s on 4 vCPUs (AMD EPYC)."]}}], "notes_on_the_results": {"notes": ["The magnetic cell is twice as large as the crystal's primitive cell. That folds the bands, so the next band can be the same one, brought from another wavevector.", "The remaining notes are on the crystal's structure and ground state.", "Without a U, the gap in r²SCAN of a compound with moments on an open d shell can be several times too narrow.", "The ground state leaves out spin–orbit coupling, which is strong on Ru, and can change or remove the moments, and with them the order and any gap."]}, "run_times": {"this_property": ["Our DFT code, r²SCAN single point with band energies, 6 runs (14 atoms, 144 k-points, spin-polarised): from 19 s (bands at 2 k-points) to 67 s (bands at 320 k-points) on 16 vCPUs (AMD EPYC), summing to 4.8 min.", "BoltzTraP2, band interpolation and Boltzmann transport (14 atoms, 14 bands, 583 irreducible k-points): 17 s on 4 vCPUs (AMD EPYC).", "Together these used 78 vCPU-minutes."]}}